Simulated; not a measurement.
{"formula": "CrPd6Au5", "space_group": "P2/m", "property": "orbital make-up of the electronic states", "method": {"name": "r²SCAN, with Löwdin's projections of the states", "program": "our DFT code", "known_error": "In our tests on 61 crystals, our DFT code and VASP agreed within 0.05 eV on a centre and 1 point on a share nine times in ten, but another choice of orbitals often changes a share by 10 to 60% of itself, and typically moves a centre by 0.1 eV, or by 0.3 for an early metal's d and 0.7 for a metal's p."}, "notes": ["Our DFT code projects the states on free atoms' orbitals, made orthogonal by Löwdin's method, and our own script averages over energy, so counts and shares are approximate.", "A shell's centre is the mean energy of the middle 80% of its filled states, over all its element's atoms, and its marks are the means around their 10% and 90% points. Its count includes its share of the bonds, so a formally empty shell has one too.", "Energies are from the Fermi level, and states are counted down to −12 eV, or −17 for Cr 3d. A shell may have gaps between its marks, so its centre is a mean and needn't be a level. Weight in a distant band can pull a mark far out, and the centre too.", "Densities of states are of both spins, and are converged to about 5%, except beside narrow peaks and in dips. Those at the Fermi level are averaged over about 0.1 eV, so beside a steep edge they take in its tail.", "The rest of the states lies in shells that aren't named, such as most elements' outer s, or in no orbital, as between the atoms. Most metals' empty p shells aren't projected on, so their neighbours' counts and shares take in part of that weight.", "These states are calculated without spin–orbit coupling, which would split Au 5d.", "The remaining notes are on the crystal's structure and ground state.", "r²SCAN puts the magnetic metals Cr, Fe and Co too low in energy beside many of their compounds, so one that has been made can seem unstable, most of all where that element is among its competing phases.", "r²SCAN can give a metal moments that are too large, or that the real one lacks, and can choose the wrong order."], "caution": "The crystal's structure or ground state is in some doubt; see the notes after the results.", "values": {"filled_shells": {"Cr 3d": {"electrons_per_atom": 4.8, "centre_eV": -1.6, "lower_mark_eV": -4.2, "upper_mark_eV": -0.2}, "Pd 4d": {"electrons_per_atom": 9.4, "centre_eV": -2.23, "lower_mark_eV": -4.8, "upper_mark_eV": -0.6}, "Au 5d": {"electrons_per_atom": 9.7, "centre_eV": -4.1, "lower_mark_eV": -5.7, "upper_mark_eV": -1.5}}, "states_at_the_fermi_level_per_eV_per_atom": 0.72, "mean_states_per_eV_per_atom_in_ranges_from_the_fermi_level": {"−1.5 to 0 eV": 1.58, "−0.3 to 0 eV": 0.88, "0 to 0.3 eV": 0.46, "0 to 1.5 eV": 0.32}, "shares_at_the_fermi_level_percent": {"Pd 4d": 53, "Cr 3d": 22, "Au 5d": 11, "the rest": 15}, "states_at_the_fermi_level_per_eV_per_atom_of_its_element": {"Cr 3d": 1.89, "Pd 4d": 0.76, "Au 5d": 0.18}}, "structure": {"cell": {"a": 4.842, "b": 5.717, "c": 6.915, "beta": 91.81}, "sites": [["Cr", "1a", 0, 0, 0], ["Pd", "2j", 0.5, 0.245, 0], ["Pd", "4o", 0.1633, 0.2467, 0.3281], ["Au", "1b", 0, 0.5, 0], ["Au", "2m", 0.332, 0, 0.6683], ["Au", "2n", 0.3355, 0.5, 0.667]], "relaxed_in": "r²SCAN", "starting_structure": "a calculated one from the Alexandria database"}, "ground_state": {"method": "r²SCAN", "program": "our DFT code", "energy_above_hull_meV_per_atom": 15, "magnetic_order": "antiferromagnetic"}, "notes_on_the_results": {"notes": ["Within 1.5 eV of the Fermi level the density of states, per eV and atom and averaged over about 0.1 eV, is highest (1.99) at −1.40 eV. Within 1.5 eV of the Fermi level it is lowest (0.23) at +1.30 eV.", "The remaining notes are on the crystal's structure and ground state.", "Another structure of this formula, one built by analogy with a form of Pd₆Au₅Ge, in space group Immm, lies 6 meV per atom below the crystal."]}, "run_times": {"this_property": ["Our DFT code, r²SCAN single point with density of states (24 atoms, 150 k-points, 864-point k-mesh for the density of states, spin-polarised): 6.1 min on 16 vCPUs (AMD EPYC)."]}}